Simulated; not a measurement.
{"series": "elimination from an adsorbed fragment, as the crystal changes (reaction: In(CH₃)₂* + H* → InCH₃* + CH₄(g); face: (10-10); cover of the other sites: none; site: two bonded surface atoms; group's atom: the anion)", "what_changes": "the crystal", "about": "These values are gathered from the members' own records, and the series may have further members that aren't given here. A pair of members is compared in the methods that have both. The methods disagree on it if two put it in opposite orders, each by more than any stated margin, and it's otherwise too close to tell if one is within that margin. Signs are counted likewise. A percentage is null where the mean size is within the margin. Agreement between methods doesn't show that they're right.", "quantities": [{"quantity": "the reaction energy, in eV", "methods_and_checks": ["Plane-wave PAW DFT on slabs in the DFT code, with no zero-point terms. A learned potential proposed the structures, r²SCAN+rVV10 converged them, and any other method is a single point on those. This sort of step hasn't been checked against measurements. Where 17 of our saddles' energies from the gas were set against experiments, mostly for small molecules on silicon and metals, r²SCAN+rVV10 was off by 0.38 eV on average (70% of their mean size), and too low in 16. On the same structures the error was 0.30 eV (55%) in rev-vdW-DF2, 0.28 eV (51%) in RPBE. RPBE has no dispersion term, so can put a state that dispersion binds, as it does a large adsorbed molecule, far too high. The methods' agreement is therefore also counted without it."], "members": [{"member": "GaN, at two bonded surface atoms (Ga–H and N–In(CH₃)₂)", "note": "Its own record lists a doubt. In its lowest product a fragment is also bonded to a further atom of the surface, and other members may have missed such a form.", "r²SCAN+rVV10": 0.0, "HSE06-D3(BJ)": 0.0, "rev-vdW-DF2": -0.23, "RPBE": -0.75}, {"member": "InN, at two bonded surface atoms (In–H and N–In(CH₃)₂)", "note": "Its own record lists a doubt. In its lowest product a fragment is also bonded to a further atom of the surface, and other members may have missed such a form.", "r²SCAN+rVV10": -0.32, "HSE06-D3(BJ)": -0.35, "rev-vdW-DF2": -0.57, "RPBE": -1.09}], "agreement": {"margin": 0.03, "all methods but RPBE": {"on_each_member's_sign": {"agree": 1, "disagree": 0, "too_close_to_tell": 1}, "on_each_pair's_order": {"agree": 1, "disagree": 0}}, "all methods": {"on_each_member's_sign": {"agree": 1, "disagree": 0, "too_close_to_tell": 1}, "on_each_pair's_order": {"agree": 1, "disagree": 0}}, "HSE06-D3(BJ) against r²SCAN+rVV10": {"on_each_member's_sign": {"agree": 1, "disagree": 0, "too_close_to_tell": 1}, "on_each_pair's_order": {"agree": 1, "disagree": 0}, "mean_difference": -0.015, "mean_absolute_difference_as_percent_of_the_mean_size": 9.4, "mean_absolute_difference_in_changes_between_members_as_percent_of_their_mean_size": 9.4}, "rev-vdW-DF2 against r²SCAN+rVV10": {"on_each_member's_sign": {"agree": 1, "disagree": 0, "too_close_to_tell": 1}, "on_each_pair's_order": {"agree": 1, "disagree": 0}, "mean_difference": -0.24, "mean_absolute_difference_as_percent_of_the_mean_size": 150.0, "mean_absolute_difference_in_changes_between_members_as_percent_of_their_mean_size": 6.2}, "RPBE against r²SCAN+rVV10": {"on_each_member's_sign": {"agree": 1, "disagree": 0, "too_close_to_tell": 1}, "on_each_pair's_order": {"agree": 1, "disagree": 0}, "mean_difference": -0.76, "mean_absolute_difference_as_percent_of_the_mean_size": 475.0, "mean_absolute_difference_in_changes_between_members_as_percent_of_their_mean_size": 6.3}}}]}